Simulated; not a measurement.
{"formula": "SrZr4(AsO4)6", "space_group": "R-3", "property": "band gap under pressure", "method": {"name": "r²SCAN, from cells of slightly less and more volume with the shape and atoms relaxed, at 0 K", "program": "dft", "known_error": "In our tests of r²SCAN on nine mostly stiff crystals without moments, the gap's dE/d ln V was on average 1.0 eV from the measured one and its dE/dP 7 meV per GPa, though a soft crystal's error per GPa can be many times that."}, "notes": ["The remaining notes are on the crystal's structure and ground state.", "The gap in r²SCAN is typically 20 to 30% too narrow, by our tests."], "caution": "Some of these results are doubtful; see the notes after them.", "values": {"gap_slope_with_pressure_meV_per_GPa": null, "gap_slope_with_log_volume_eV": null, "least_direct_gap_slope_with_log_volume_eV": -3.51, "hydrostatic_bulk_modulus_GPa": 45.0}, "structure": {"cell": {"a": 8.992, "c": 24.056}, "sites": [["Sr", "3a", 0, 0, 0], ["Zr", "6c", 0, 0, 0.1469], ["Zr", "6c", 0, 0, 0.3561], ["As", "18f", 0.0073, 0.287, 0.7477], ["O", "18f", 0.0131, 0.1811, 0.0862], ["O", "18f", 0.0019, 0.8111, 0.192], ["O", "18f", 0.0727, 0.2191, 0.4016], ["O", "18f", 0.0805, 0.216, 0.696]], "relaxed_in": "r²SCAN", "starting_structure": "a calculated one from the Materials Project"}, "ground_state": {"method": "r²SCAN", "program": "dft", "energy_above_hull_meV_per_atom": 0, "band_gap_eV": 5.16, "magnetic_order": "none"}, "notes_on_the_results": {"notes": ["With 2% less and more volume (steps of 0.02 in ln V), and the shape and atoms relaxed, the pressure changes by +0.88 and −0.92 GPa, which is a bulk modulus of 45.0 GPa. Each 1% of volume changes a by 0.49% and c by 0.02%.", "The r²SCAN gap changes by +58 meV when squeezed and by −71 meV when stretched. Those make no single slope, as the top of the valence bands moves to another k-point when squeezed. The squeezed side alone gives a dE/d ln V of −2.88 eV and the stretched side −3.57, and neither counts as a result.", "The least direct gap changes by +67 meV when squeezed and by −74 meV when stretched, so its dE/d ln V is −3.51 eV and its dE/dP is 78.2 meV per GPa."]}, "run_times": {"this_property": ["r²SCAN relaxation in a fixed cell, 5 runs (35 atoms, 81 k-points): from 23 s (2 steps) to 40 s (6 steps) on 16 vCPUs (AMD EPYC), summing to 2.7 min.", "r²SCAN single point with band energies, 3 runs (35 atoms, 16 k-points, bands at 34 k-points): 15 to 19 s each on 16 vCPUs (AMD EPYC), summing to 51 s.", "Together these used 57 vCPU-minutes."]}}